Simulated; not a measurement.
{"material": "amorphous As₄₅Se₃₅S₂₀", "nominal_atomic_percent": {"As": 45.0, "S": 20.0, "Se": 35.0}, "how_its_cells_were_made": "A learned potential (a NEP) cooled 6 melts of about 100 atoms (starting temperature 1200 K) at 0.7 K/ps, under 0.3 GPa, and another, PET-MAD, annealed them. VASP, in r²SCAN+rVV10 without spin, then relaxed each glass's atoms and volume at 0 K. The melts were cooled under a load, which was chosen to bring six trial glasses near their measured densities. So fast a quench leaves more disorder than a real glass has, and the composition may really crystallise or unmix.", "cell": "Number 4 of 6. One cell's values scatter about the glass's.", "atoms_in_the_cell": {"As": 46, "S": 20, "Se": 36}, "structure": {"method": "A learned potential's quench, last relaxed in r²SCAN+rVV10 by our DFT code.", "cubic_cell_side_angstrom": 14.263, "positions_angstrom": {"As": [[2.66, 12.94, 3.56], [3.81, 8.0, 8.55], [5.17, 0.38, 1.6], [8.56, 11.3, 1.58], [13.29, 14.04, 9.79], [11.8, 5.36, 11.95], [6.54, 13.58, 10.06], [13.58, 6.71, 5.17], [3.84, 9.4, 2.47], [13.38, 9.46, 2.95], [0.99, 13.76, 12.9], [3.07, 12.83, 10.05], [11.79, 8.77, 12.82], [9.81, 7.39, 10.25], [9.02, 2.58, 12.41], [6.48, 13.7, 4.9], [8.18, 7.17, 7.15], [12.14, 2.99, 8.4], [11.19, 10.64, 5.36], [9.84, 6.45, 3.96], [0.42, 9.82, 13.93], [4.65, 1.46, 7.73], [13.76, 1.82, 1.35], [13.74, 1.95, 6.79], [7.08, 6.92, 2.42], [7.18, 9.71, 13.16], [6.12, 3.13, 6.53], [10.88, 14.11, 1.59], [3.45, 6.53, 11.93], [2.54, 10.42, 12.65], [11.52, 5.32, 5.38], [5.43, 4.82, 9.21], [9.72, 2.99, 3.08], [8.12, 12.38, 7.26], [1.42, 2.79, 8.06], [1.14, 5.15, 7.35], [2.75, 12.48, 14.07], [8.5, 4.5, 4.7], [12.56, 12.85, 2.92], [5.68, 6.36, 0.45], [2.15, 4.97, 0.21], [10.03, 13.88, 11.04], [10.86, 5.59, 0.89], [5.88, 1.92, 13.04], [6.89, 9.38, 9.74], [3.59, 10.39, 5.91]], "S": [[0.6, 4.84, 5.14], [7.55, 7.25, 10.33], [6.05, 12.24, 8.26], [1.55, 11.35, 10.84], [12.33, 0.66, 0.05], [14.07, 14.17, 7.66], [1.6, 6.77, 13.21], [7.92, 0.89, 13.45], [13.72, 7.19, 2.97], [8.82, 8.05, 5.16], [9.26, 3.97, 1.09], [9.95, 6.1, 13.04], [13.15, 10.55, 12.44], [8.32, 12.39, 10.78], [2.79, 1.99, 6.48], [12.86, 7.32, 11.43], [5.41, 2.53, 0.93], [4.72, 9.11, 10.3], [10.12, 7.93, 8.07], [7.47, 11.68, 5.21]], "Se": [[8.11, 0.44, 6.45], [10.39, 12.17, 0.26], [7.35, 0.13, 2.76], [1.45, 1.45, 14.25], [9.0, 1.6, 10.16], [10.17, 9.58, 11.2], [5.88, 8.66, 3.58], [2.15, 6.87, 9.94], [13.04, 2.05, 10.44], [11.06, 12.98, 4.79], [10.95, 9.56, 3.21], [4.65, 11.66, 3.04], [3.75, 0.89, 3.46], [8.84, 9.1, 0.55], [5.16, 8.62, 14.01], [7.0, 3.94, 12.33], [13.23, 5.17, 8.47], [3.73, 6.01, 1.78], [11.11, 13.38, 8.96], [2.31, 9.08, 4.33], [7.47, 3.83, 8.4], [6.78, 9.15, 7.34], [4.75, 5.1, 6.92], [0.91, 11.66, 1.18], [2.15, 0.55, 11.05], [2.26, 9.68, 7.79], [4.34, 2.71, 9.72], [13.6, 10.28, 5.2], [6.72, 11.78, 0.04], [11.94, 3.95, 3.42], [3.36, 4.12, 12.56], [12.81, 4.65, 14.06], [4.95, 12.49, 11.58], [6.45, 4.86, 3.52], [13.99, 0.45, 3.37], [2.56, 12.57, 5.96]]}}, "density": {"method": "The volume that VASP's r²SCAN+rVV10 gave after the learned potential's quench.", "known_error": "It was about 4% under the measured density in 32 chalcogenide glasses and films.", "g_per_cm3": 3.97}, "thermal_conductivity": {"method": "Calculated by the harmonic theory of Allen and Feldman, in r²SCAN+rVV10 without spin, by our plane-wave PAW DFT code. That relaxed the cell's atoms again at its volume, to 0.003 eV/Å, and found its force constants by perturbation theory, at 300 eV and Γ. They were interpolated to 4×4×4 wavevectors, with the long-ranged forces of the Born charges. A mode's diffusivity sums its couplings to the others by the heat flux, and we gave that sum's delta function a Gaussian's standard deviation of 0.45 meV, which is four spacings of the lower half of the modes. The modes have Bose–Einstein statistics, and the structure is frozen at every temperature. Anharmonicity, the long free paths of sound waves, any electrons' heat and a film's interfaces are left out.", "known_error": "It usually reads low, and it failed its check on changes. For about 35 chalcogenide glasses and films at room temperature, it gave a median of about 0.75 of the measured value, and 0.6 to 1.15 for eight in ten. Most bulk selenides read about 0.7, as did Ge₂Sb₂Te₅, the best-measured film, while one laboratory's films and two Te-rich glasses mostly read high. It followed the changes among bulk Ge–Ga–Se glasses, but among like tellurides it did worse than assuming none. Other temperatures are unchecked, and many such glasses soften or crystallise below 600 K.", "cautions": ["Some of these results are doubtful; see the notes after them."], "at_300_k_w_per_m_k": 0.136, "along_x_y_and_z_at_300_k_w_per_m_k": [0.152, 0.116, 0.14], "by_temperature_w_per_m_k": {"100 K": 0.122, "150 K": 0.13, "200 K": 0.133, "250 K": 0.135, "300 K": 0.136, "400 K": 0.137, "500 K": 0.138, "600 K": 0.138}, "notes_on_the_results": {"cautions": ["In this cell, some interpolated modes away from Γ are imaginary, and are left out."]}}, "dielectric_response": {"method": "Perturbation theory in r²SCAN+rVV10 by our DFT code, on one shifted k-point, with the ions' part from the harmonic modes at Γ. One soft mode can dominate that part in a cell.", "known_error": "These weren't checked against measurements, and defect levels in a quenched cell's gap can inflate them. In 99 chalcogenide cells the electronic constant was a median 6% above that of a method in VASP, and the static one 9%.", "electronic_dielectric_constant": 7.32, "static_dielectric_constant": 10.2, "mean_born_charges_e": {"As": 1.46, "S": -1.35, "Se": -1.11}}, "run_times": ["r²SCAN+rVV10 relaxation, perturbation theory with a field and Allen–Feldman sums in our DFT code (102 atoms): 923 s on 16 vCPUs (AMD EPYC)."]}